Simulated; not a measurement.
{"formula": "TlFe2S3", "space_group": "P2_1/m", "property": "effective masses", "method": {"name": "r²SCAN without spin–orbit coupling or phonons, as the bare bands' conductivity masses, averaged over each edge's carriers at 300 K", "program": "The DFT code and BoltzTraP2 26.3.1", "known_error": "We have no test on magnets or on bands as narrow as its electrons', whose masses depend strongly on the functional, and whose real carriers often hop as small polarons."}, "notes": ["A carrier's mass is the harmonic mean over directions.", "The distance to the next band is the least at one k-point, among the states within 0.1 eV of the edge.", "Spin–orbit coupling on its heavy atoms can change the masses markedly.", "The moments are held in their order, which a real crystal may have lost at 300 K. Another order, even of nearly the same energy, can halve or double a heavy mass.", "The remaining notes are on the crystal's structure and ground state.", "r²SCAN can choose the wrong magnetic order, or give one to a crystal that really has none."], "caution": "Some of these results are doubtful; see the notes after them.", "structure": {"cell": {"a": 7.185, "b": 5.47, "c": 7.228, "beta": 102.86}, "sites": [["Tl", "2e", 0.1711, 0.25, 0.3473], ["Fe", "4f", 0.364, 0.5001, 0.8424], ["S", "2e", 0.1162, 0.25, 0.7911], ["S", "2e", 0.6298, 0.25, 0.8993], ["S", "2e", 0.6311, 0.25, 0.3967]], "relaxed_in": "r²SCAN", "starting_structure": "a measured one from the Crystallography Open Database"}, "values": {"electron_mass_mₑ": 9.1, "electron_masses_by_direction_mₑ": {"along b": 6.1, "at 10° from [101]": 8.7, "at 10° from [10−1]": 20}, "electron_density_of_states_mass_mₑ": 8.2, "effective_density_of_conduction_states_at_300_K_per_cm3": 5.9e+20, "distance_to_the_next_conduction_band_of_its_spin_eV": 0.0, "hole_mass_mₑ": 2.4, "hole_masses_by_direction_mₑ": {"at 6° from c": 1.6, "at 6° from the normal to the bc plane": 3.0, "along b": 3.6}, "hole_density_of_states_mass_mₑ": 2.3, "effective_density_of_valence_states_at_300_K_per_cm3": 8.5e+19, "distance_to_the_next_valence_band_of_its_spin_eV": 0.0}, "ground_state": {"method": "r²SCAN", "program": "dft", "energy_above_hull_meV_per_atom": 0, "magnetic_order": "antiferromagnetic"}, "notes_on_the_results": {"notes": ["HSE06 puts a band edge in another valley, so the masses may differ from these.", "The gap of these bands, 1.19 eV, is well under HSE06's, 2.29, but HSE06 can overstate the gaps of such compounds, so either may be the nearer.", "The magnetic cell is twice as large as the crystal's primitive cell. That folds the bands, so the next band can be the same one, brought from another wavevector.", "The remaining notes are on the crystal's structure and ground state.", "The crystal's relaxation began in space group Cmcm with 12 atoms in the primitive cell, and didn't keep that symmetry.", "Without a U, the gap in r²SCAN of a compound with moments on an open d shell can be several times too narrow."]}, "run_times": {"this_property": ["r²SCAN single point with band energies, 5 runs (24 atoms, 80 k-points, spin-polarised): from 25 s (bands at 33 k-points) to 1.7 min (bands at 320 k-points) on 16 vCPUs (AMD EPYC), summing to 6.8 min.", "BoltzTraP2, band interpolation and Boltzmann transport (24 atoms, 36 bands, 462 irreducible k-points): 7 s on 4 vCPUs (AMD EPYC).", "Together these used 1.8 vCPU-hours."]}}